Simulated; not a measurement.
{"formula": "ScV3Ru4", "space_group": "P4/mmm", "property": "relaxed structure and formation energy", "method": {"name": "r²SCAN", "program": "dft", "known_error": "On magnetic metals in our tests, it missed measured formation enthalpies by 0.08 eV per atom and volumes by 2% on average. Its competing phases and elements may have used any of our builds. Put on one zero, their energies agreed within 0.13 meV per atom in nine of ten, but about one magnetic run in fifty ended in another state."}, "notes": ["A learned potential took the relaxation's first steps, and DFT finished it. No distortion of lower symmetry was looked for, except any that an order of spins or orbitals brings, so the crystal may be unstable against one.", "The hull is built from a list of measured and predicted phases of these elements, in the same method. Most of those were relaxed by a learned potential and then loosely by DFT, which in a few left the potential's cell as it was.", "In our tests the cohesive energies of 22 transition metals missed by 0.4 eV per atom on average, and a compound carries its elements' errors in proportion.", "The states at the Fermi level are averaged over about 0.1 eV.", "A label such as V1 counts that element's sites, in the structure's order.", "The formation energy is relative to hcp Sc (ferromagnetic in r²SCAN, unlike the real metal; the moments lower that metal by about 40 meV per Sc atom), bcc V and hcp Ru.", "Our list of phases has no other structure of this formula, so none was compared.", "r²SCAN can give a metal moments that are too large, or that the real one lacks, and can choose the wrong order."], "values": {"formation_energy_eV_per_atom": -0.388, "energy_above_hull_meV_per_atom": 37, "cohesive_energy_eV_per_atom": 5.79, "band_gap_eV": 0.0, "states_at_fermi_level_per_eV_per_atom": 0.86, "unenhanced_sommerfeld_coefficient_mJ_per_K2_per_mol_of_atoms": 2.03, "density_g_per_cm3": 8.9, "volume_Å3_per_atom": 14.04, "magnetic_order": "ferromagnetic", "kind_of_order_is_decided_in_this_method": true, "net_moment_μB_per_formula_unit": 1.49, "dimensions_of_bonding": 3, "is_polar": false, "nearest_neighbours_Å": {"V–Ru": 2.59, "Sc–Ru": 2.67}, "neighbours": {"Sc": "8 Ru at 2.67 Å and 6 V (4 at 3.03 and 2 at 3.05 Å)", "V1": "8 Ru at 2.59 Å, 4 V at 3.03 Å and 2 Sc at 3.05 Å", "V2": "8 Ru at 2.67 Å, 4 Sc at 3.03 Å and 2 V at 3.05 Å", "V3": "8 Ru at 2.59 Å and 6 V (4 at 3.03 and 2 at 3.05 Å)", "Ru": "6 V (4 at 2.59 and 2 at 2.67 Å), 2 Sc at 2.67 Å and 6 Ru (1 at 2.91, 4 at 3.03 and 1 at 3.20 Å)"}, "lowest_mixture_of_other_formulas": [{"formula": "ScVRu2", "space_group": "P4/mmm", "share_of_atoms": 0.5, "formation_energy_eV_per_atom": -0.522, "structure_is_from": "OQMD"}, {"formula": "V5Ru3", "space_group": "Cmmm", "share_of_atoms": 0.25, "formation_energy_eV_per_atom": -0.367, "structure_is_from": "Alexandria"}, {"formula": "V3Ru5", "space_group": "Pbam", "share_of_atoms": 0.25, "formation_energy_eV_per_atom": -0.29, "structure_is_by_analogy": true}], "energy_above_that_mixture_meV_per_atom": 37}, "structure": {"cell": {"a": 4.289, "c": 6.105}, "sites": [["Sc", "1a", 0, 0, 0], ["V", "1b", 0, 0, 0.5], ["V", "1c", 0.5, 0.5, 0], ["V", "1d", 0.5, 0.5, 0.5], ["Ru", "4i", 0, 0.5, 0.2618]], "relaxed_in": "r²SCAN", "before_relaxation": {"source": "a calculated one from the Alexandria database", "space_group": "P4/mmm", "cell": {"a": 4.322, "c": 6.114}, "sites": [["Sc", "1a", 0, 0, 0], ["V", "1b", 0, 0, 0.5], ["V", "1c", 0.5, 0.5, 0], ["V", "1d", 0.5, 0.5, 0.5], ["Ru", "4i", 0, 0.5, 0.2586]]}}, "run_times": {"relaxation_and_ground_state": ["The learned potential PET-OMat, first guess at the structure, which DFT may not use (8 atoms): 13 s on 4 vCPUs (AMD EPYC).", "r²SCAN single point, 11 runs: from 8 s (8 atoms, 256 k-points, light settings) to 98 s (16 atoms, 128 k-points, spin-polarised, light settings) on 4 vCPUs (Intel Xeon), summing to 7.3 min.", "r²SCAN single point, 3 runs (spin-polarised): from 31 s (16 atoms, 384 k-points) to 2.1 min (32 atoms, 192 k-points) on 16 vCPUs (Intel Xeon), summing to 3.4 min.", "r²SCAN relaxation, 4 runs (spin-polarised): from 16 s (8 atoms, 360 k-points, 6 steps) to 3.9 min (32 atoms, 100 k-points, 8 steps) on 16 vCPUs (Intel Xeon), summing to 7.3 min.", "r²SCAN single point (16 atoms, 128 k-points, spin-polarised, light settings): 5.1 min on 4 vCPUs (Intel Xeon).", "r²SCAN single point with band energies (8 atoms, 768 k-points, bands at 193 k-points, spin-polarised): 21 s on 16 vCPUs (Intel Xeon).", "Together these used 3.8 vCPU-hours."]}}